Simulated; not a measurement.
{"formula": "Sb2O3", "space_group": "P2_1/c", "property": "electric field gradients and quadrupole couplings", "method": {"name": "r²SCAN", "program": "dft", "known_error": "In our tests on 74 crystals, 83 quadrupole couplings of various elements lay typically 10% from the measured ones, and within 25% four times in five, though small ones can be far off."}, "notes": ["The gradients are for atoms at rest. Vzz is the tensor's principal value of largest size. A coupling is the size of eQVzz/h, for the isotope's tabulated quadrupole moment Q (Stone, IAEA, INDC(NDS)-0833, 2021). A site's number counts its element's sites in the structure's order.", "Spin–orbit coupling is left out, which can move the gradients at and beside Sb. In our tests it moved some heavy elements' by next to nothing, and Bi's in Bi₂Se₃ by over half.", "The remaining notes are on the crystal's structure and ground state.", "The gap in r²SCAN is typically 20 to 30% too narrow, by our tests."], "caution": "Some of these results are doubtful; see the notes after them.", "values": {"sites": {"Sb1": {"Vzz_1e21_V_per_m2": -39.6, "asymmetry": 0.3, "Vzz_axis": "at 52° to its shortest bond (to O)", "isotope": "121Sb", "quadrupole_coupling_size_MHz": 520, "highest_NQR_line_MHz": 153}, "Sb2": {"Vzz_1e21_V_per_m2": -36.4, "asymmetry": 0.14, "Vzz_axis": "at 53° to its shortest bond (to O)", "isotope": "121Sb", "quadrupole_coupling_size_MHz": 478, "highest_NQR_line_MHz": 143}, "O1": {"Vzz_1e21_V_per_m2": 9.01, "asymmetry": 0.58, "isotope": "17O", "quadrupole_coupling_size_MHz": 5.58, "highest_NQR_line_MHz": 1.58}, "O2": {"Vzz_1e21_V_per_m2": -7.78, "asymmetry": 0.95, "isotope": "17O", "quadrupole_coupling_size_MHz": 4.81, "highest_NQR_line_MHz": 1.28}, "O3": {"Vzz_1e21_V_per_m2": 8.71, "asymmetry": 0.64, "isotope": "17O", "quadrupole_coupling_size_MHz": 5.39, "highest_NQR_line_MHz": 1.51}}}, "structure": {"cell": {"a": 8.232, "b": 4.834, "c": 10.706, "beta": 121}, "sites": [["Sb", "4e", 0.0866, 0.1837, 0.3977], ["Sb", "4e", 0.396, 0.6506, 0.3029], ["O", "4e", 0.0967, 0.6583, 0.8049], ["O", "4e", 0.1557, 0.6092, 0.107], ["O", "4e", 0.4486, 0.0404, 0.2839]], "relaxed_in": "r²SCAN", "starting_structure": "a calculated one from the Materials Project"}, "ground_state": {"method": "r²SCAN", "program": "dft", "energy_above_hull_meV_per_atom": 18, "magnetic_order": "none"}, "notes_on_the_results": {"notes": ["By Löwdin's projections, Sb1's p orbital along the axis of Vzz holds 0.88 electrons, and the two across it 0.52 each on average; Sb2's p orbital along the axis of Vzz holds 0.86 electrons, and the two across it 0.53 each on average. These counts move charge from anions to cations, so they compare only between sites with like neighbours, and to about 0.03 electron. In our tests such counts followed large changes of a gradient, but not always those of about 10%.", "Where the asymmetry is near 1, Vzz's sign and axis say little.", "The remaining notes are on the crystal's structure and ground state.", "The crystal lies 18 meV per atom above another structure of this formula, a measured one (COD 9007609) in space group Fd-3m, made of separate Sb₄O₆ molecules."]}, "run_times": {"this_property": ["r²SCAN single point with electric field gradients (20 atoms, 120 k-points): 13 s on 16 vCPUs (Intel Xeon).", "r²SCAN single point (20 atoms, 120 k-points): 24 s on 16 vCPUs (Intel Xeon).", "Together these used 9.9 vCPU-minutes."]}}